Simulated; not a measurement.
{"material": "amorphous Cu₆₁Si₃₉", "nominal_atomic_percent": {"Cu": 61.0, "Si": 39.0}, "how_its_cells_were_made": "The learned potential PET-MAD-S 1.6 cooled 6 melts of about 100 atoms (starting temperature 1000 to 1100 K) at 11 to 12 K/ps, with its pressure corrected to DFT's, to 45% of their starting temperature, and then to 300 K in a few ps. VASP, in r²SCAN at one k-point, without spin, then relaxed each glass's atoms and volume at 0 K. So fast a quench leaves more disorder than a real glass has, and the composition may really crystallise or unmix.", "cell": "Number 4 of 6. One cell's values scatter about the glass's.", "atoms_in_the_cell": {"Cu": 62, "Si": 40}, "structure": {"method": "A learned potential's quench, relaxed in r²SCAN by VASP.", "cubic_cell_side_angstrom": 11.028, "positions_angstrom": {"Cu": [[7.03, 1.97, 7.17], [8.01, 9.95, 1.32], [7.25, 6.55, 7.82], [4.71, 1.56, 6.21], [9.44, 2.81, 7.33], [0.68, 6.54, 5.4], [7.49, 5.02, 1.8], [3.25, 3.41, 6.79], [5.92, 3.85, 6.07], [4.98, 0.37, 1.06], [2.43, 2.44, 4.61], [3.49, 3.57, 2.62], [5.34, 8.38, 4.35], [10.39, 10.32, 0.91], [1.12, 3.11, 2.45], [3.96, 9.27, 8.41], [4.75, 1.7, 3.55], [2.26, 10.8, 9.52], [7.84, 6.98, 4.25], [1.24, 10.52, 5.52], [5.41, 7.13, 0.63], [2.8, 4.53, 8.96], [7.57, 7.55, 1.77], [3.05, 6.98, 8.57], [0.68, 4.01, 7.56], [3.21, 6.82, 4.78], [6.77, 0.54, 2.71], [4.9, 5.59, 7.6], [9.57, 8.08, 8.81], [9.08, 1.53, 5.06], [4.2, 10.36, 3.24], [7.14, 0.9, 10.83], [9.29, 7.22, 6.43], [5.99, 5.27, 9.89], [7.68, 9.44, 3.76], [10.72, 10.4, 9.16], [1.87, 10.22, 1.17], [2.12, 8.27, 6.61], [5.85, 3.99, 3.5], [3.8, 9.23, 0.03], [1.37, 7.4, 3.05], [0.65, 1.56, 8.36], [5.71, 6.07, 5.19], [5.02, 4.66, 1.09], [8.46, 3.07, 0.47], [7.15, 9.04, 8.27], [8.6, 0.8, 8.71], [7.88, 10.77, 6.43], [9.91, 4.22, 2.17], [0.44, 6.55, 8.02], [3.78, 10.17, 6.06], [6.2, 9.46, 10.61], [7.6, 7.37, 10.21], [3.82, 7.97, 2.43], [0.41, 1.94, 5.93], [5.92, 10.82, 4.97], [3.34, 1.97, 8.78], [5.01, 2.54, 10.52], [0.84, 5.61, 1.47], [9.89, 10.16, 4.86], [0.41, 1.0, 3.61], [8.15, 2.64, 2.92]], "Si": [[4.69, 0.16, 9.73], [10.35, 4.72, 10.93], [1.91, 5.14, 3.54], [9.51, 8.11, 0.49], [0.43, 9.66, 3.1], [5.28, 3.36, 8.32], [5.74, 6.33, 2.84], [9.48, 5.18, 7.79], [8.56, 9.93, 10.07], [1.4, 8.7, 8.89], [0.86, 3.37, 9.87], [5.73, 10.88, 7.52], [2.15, 7.6, 0.73], [5.83, 9.22, 1.99], [9.18, 0.29, 2.86], [7.1, 8.61, 5.96], [2.91, 1.32, 0.23], [5.36, 7.52, 9.28], [9.52, 6.46, 2.38], [8.32, 5.04, 9.82], [0.22, 7.02, 10.42], [6.78, 2.05, 4.77], [2.59, 9.05, 4.26], [10.3, 1.93, 1.55], [10.14, 7.82, 4.23], [10.85, 8.97, 6.91], [0.55, 4.1, 5.13], [4.73, 7.82, 6.66], [3.58, 6.02, 10.67], [9.39, 3.86, 4.48], [6.2, 2.63, 1.52], [10.12, 0.32, 6.95], [7.98, 5.08, 5.9], [7.47, 2.77, 9.35], [2.37, 5.6, 6.76], [2.68, 1.04, 2.63], [2.47, 1.07, 6.74], [0.51, 1.06, 10.69], [2.79, 3.75, 0.29], [3.9, 4.49, 4.84]]}}, "density": {"method": "The volume that VASP's r²SCAN gave after the learned potential's quench.", "known_error": "Against 31 measured amorphous metals it was 3% high on average, and its root-mean-square error in a change was 9%.", "g_per_cm3": 6.27}, "resistivity": {"method": "Calculated by the Kubo–Greenwood formula, in r²SCAN without spin, by our plane-wave PAW DFT code, at 500 eV on a shifted 3×3×3 mesh. The formula's delta function is broadened to a half-width of 0.1 eV at 1/e of its height. The conductivity is averaged over the axes. The structure is VASP's relaxed one, with no thermal motion, so the temperature enters only by the Fermi function. Spin–orbit coupling, localisation beyond the cell, and a real sample's impurities, voids and surfaces are left out.", "known_error": "It narrowly missed our bar on 93 measured amorphous metals with under 40% of Mn, Fe and Co. It was about 10% low on average, and the root-mean-square error of the logarithm was 26% (32% among films), against 53% for one constant. By a split made afterwards, the 71 that are based on transition metals give 21% against 28%, with 83% of clearly different pairs in the right order, where our bar is 85%. All ten that measure over 300 µΩ cm came out at 0.4 to 0.7 of that. Only one of the 93 held nitrogen, and none was a boride or phosphide of an early transition metal.", "cautions": ["Some of these results are doubtful; see the notes after them."], "at_300_k_microohm_cm": 139.0, "at_other_broadenings_microohm_cm": {"0.05 eV": 143.0, "0.2 eV": 139.0, "0.4 eV": 135.0}, "notes_on_the_results": {"cautions": ["In this cell, the program found no broadening at which the conductivity is level at 300 K.", "Among the checked alloys that were calculated at 100 to 200 µΩ cm, one constant did as well as this method (22%), so a small difference from another such alloy may not be real."]}}, "density_of_states": {"method": "Our sums over the same levels, in r²SCAN without spin, by our plane-wave PAW DFT code, each broadened by exp(−x²/s²) with s = 0.15 eV, and counting both spins.", "known_error": "It wasn't checked against measurements. A measured Sommerfeld coefficient is larger than the bare one, by the electrons' coupling to vibrations and spins.", "at_the_fermi_level_per_ev_and_atom": 0.26}, "run_times": ["r²SCAN ground state and Kubo–Greenwood sums in our DFT code (102 atoms): 165 s on 16 vCPUs (AMD EPYC)."]}